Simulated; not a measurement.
{"formula": "La3BiN", "space_group": "P-1", "property": "electric field gradients and quadrupole couplings", "method": {"name": "r²SCAN+rVV10", "program": "dft", "known_error": "In our tests on 74 crystals, none a known magnet or with a U, 83 quadrupole couplings lay typically 10% from the measured ones, but small ones can be far off, and in four salts with nearly degenerate d orbitals Fe's Mössbauer splittings were mostly 1.6 to 3 times too large."}, "notes": ["The gradients are for atoms at rest. Vzz is the tensor's principal value of largest size. A coupling is the size of eQVzz/h, for the isotope's tabulated quadrupole moment Q (Stone, IAEA, INDC(NDS)-0833, 2021, and for Bi arXiv:2503.19488). A site's number counts its element's sites in the structure's order. The gradients are calculated with harder PAW data than usual, which can change the gradients at elements other than Bi by about a tenth.", "Spin–orbit coupling is left out, which can move the gradients at and beside Bi. In our tests it moved some heavy elements' by next to nothing, and Bi's in Bi₂Se₃ by over half.", "The remaining notes are on the crystal's structure and ground state.", "r²SCAN+rVV10 can give a metal moments that are too large, or that the real one lacks, and can choose the wrong order."], "caution": "Some of these results are doubtful; see the notes after them.", "structure": {"cell": {"a": 6.175, "b": 6.693, "c": 7.069, "alpha": 107.07, "beta": 91.31, "gamma": 100.64}, "sites": [["La", "2i", 0.1839, 0.6855, 0.9152], ["La", "2i", 0.2831, 0.1547, 0.7863], ["La", "2i", 0.3016, 0.2131, 0.2886], ["Bi", "2i", 0.1934, 0.7202, 0.4092], ["N", "1a", 0, 0, 0], ["N", "1d", 0.5, 0, 0]], "relaxed_in": "r²SCAN+rVV10", "starting_structure": "a calculated one from the Alexandria database"}, "values": {"sites": {"La1": {"Vzz_1e21_V_per_m2": -12.7, "asymmetry": 0.73, "isotope": "139La", "quadrupole_coupling_size_MHz": 63.2, "highest_NQR_line_MHz": 12.8}, "La2": {"Vzz_1e21_V_per_m2": 7.8, "asymmetry": 0.24, "isotope": "139La", "quadrupole_coupling_size_MHz": 38.9, "highest_NQR_line_MHz": 8.28}, "La3": {"Vzz_1e21_V_per_m2": -12.0, "asymmetry": 0.91, "isotope": "139La", "quadrupole_coupling_size_MHz": 60.0, "highest_NQR_line_MHz": 11.7}, "Bi": {"Vzz_1e21_V_per_m2": -14.3, "asymmetry": 0.49, "Vzz_axis": "at 17° to its shortest bond (to La)", "isotope": "209Bi", "quadrupole_coupling_size_MHz": 146, "highest_NQR_line_MHz": 23.8}, "N1": {"Vzz_1e21_V_per_m2": -0.83, "asymmetry": 0.34, "isotope": "14N", "quadrupole_coupling_size_MHz": 0.411, "highest_NQR_line_MHz": 0.342}, "N2": {"Vzz_1e21_V_per_m2": -1.37, "asymmetry": 0.75, "isotope": "14N", "quadrupole_coupling_size_MHz": 0.679, "highest_NQR_line_MHz": 0.636}}}, "ground_state": {"method": "r²SCAN+rVV10", "program": "dft", "energy_above_hull_meV_per_atom": 74, "magnetic_order": "ferromagnetic", "kind_of_order_is_decided_in_this_method": false}, "notes_on_the_results": {"notes": ["The run for the nuclei lost most of the crystal's weak moments, so its values aren't those of the magnetic state.", "By Löwdin's projections, Bi's p orbital along the axis of Vzz holds 1.24 electrons, and the two across it 1.25 each on average. These counts move charge from anions to cations, so they compare only between sites with like neighbours, and to about 0.03 electron. In our tests an imbalance of under 0.2 electron followed the gradient poorly.", "At La1, La2, La3, N1 and N2, a coarser mesh of k-points may change the gradient by up to a quarter, or by 0.04 × 10²¹ V/m² where it is small.", "Where the asymmetry is near 1, Vzz's sign and axis say little.", "The remaining notes are on the crystal's structure and ground state.", "Another structure of this formula, one from OQMD in space group P6_3/mmc, lies 56 meV per atom below the crystal.", "The magnetic order is undecided, since a rougher run with opposed spins, which are slight within the atomic spheres, ended near or below parallel spins and wasn't followed up."]}, "run_times": {"this_property": ["r²SCAN+rVV10 single point with electric field gradients (10 atoms, 1,620 k-points, spin-polarised, 800 eV cutoff): 20 min on 32 vCPUs (Intel Xeon).", "r²SCAN+rVV10 single point with electric field gradients (10 atoms, 770 k-points, spin-polarised, 800 eV cutoff): 14 min on 16 vCPUs (Intel Xeon).", "r²SCAN+rVV10 single point, 2 runs (10 atoms, 336 k-points, spin-polarised): 3.7 to 4.1 min each on 16 vCPUs (Intel Xeon).", "Together these used 17 vCPU-hours."]}}